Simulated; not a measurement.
{"formula": "KScCrBr6", "space_group": "C2/c", "property": "magnetic ground state among collinear orders", "method": {"name": "r²SCAN+U+rVV10 (U = 1 eV on Cr)", "program": "dft", "known_error": "On oxides and halides with a U in our tests, it told rightly whether a magnet has a net moment or is an antiferromagnet in 158 of 184, missed measured ordered moments by 0.3 μB on average, and gave an order to 10 of 11 that really have none. Its competing phases and elements may have used any of our builds. Put on one zero, their energies agreed within 0.13 meV per atom in nine of ten, but about one magnetic run in fifty ended in another state."}, "notes": ["The moments are spins alone, and a site's is that within a sphere whose radius is about 0.4 of its atom's shortest bond.", "In our tests on five chlorides and bromides, the gap in r²SCAN with a U was up to 1.5 eV too narrow.", "With a U, an order of the d orbitals can distort a crystal far more than it really does."], "caution": "Some of these results are doubtful; see the notes after them.", "structure": {"cell": {"a": 7.055, "b": 11.574, "c": 14.032, "beta": 92.73}, "sites": [["K", "4a", 0, 0, 0], ["Sc", "4e", 0, 0.3346, 0.25], ["Cr", "4e", 0, 0.6731, 0.25], ["Br", "8f", 0.1238, 0.4884, 0.8605], ["Br", "8f", 0.1739, 0.1935, 0.3667], ["Br", "8f", 0.1849, 0.1738, 0.8507]], "relaxed_in": "r²SCAN+U+rVV10 (U = 1 eV on Cr)", "starting_structure": "a calculated one from the Alexandria database"}, "values": {"magnetic_order": "ferromagnetic", "kind_of_order_is_decided_in_this_method": false, "net_moment_μB_per_formula_unit": 4.0, "magnetisation_T": 0.16, "site_moments_μB": {"Cr": 3.57}, "list_of_orders": [{"order": "parallel spins", "energy_meV_per_magnetic_atom": 0}, {"order": "spins opposed in none of the Cr–Cr pairs at 6.78 Å and half at 7.90 Å", "energy_meV_per_magnetic_atom": 0.0}, {"order": "spins opposed in none of the Cr–Cr pairs at 6.78 Å and all at 7.90 Å", "energy_meV_per_magnetic_atom": 0.0}, {"order": "spins opposed in half of the Cr–Cr pairs at 6.78 Å and half at 7.90 Å", "energy_meV_per_magnetic_atom": 0.3}, {"order": "spins opposed in all of the Cr–Cr pairs at 6.78 Å and all at 7.90 Å", "energy_meV_per_magnetic_atom": 1.1}]}, "ground_state": {"method": "r²SCAN+U+rVV10", "program": "dft", "energy_above_hull_meV_per_atom": 28}, "notes_on_the_results": {"notes": ["By their coarse meshes of k-points, the list's energies can be several meV off.", "The crystal's relaxation began in space group P-31c with 18 atoms in the primitive cell, and didn't keep that symmetry.", "The magnetic order is undecided, since the lowest states are too close to rank with confidence. One of them has opposed spins and no net moment, and the values are for another.", "This is the lowest state found from ten collinear starts. The list's distances and energies, per Cr, are from rougher runs with fewer k-points, on the structure relaxed from parallel spins. In the rougher runs, an opposed order at +0.3 meV per Cr has a gap in r²SCAN+U+rVV10 that is 0.06 eV wider than parallel spins'. The list leaves out further states, from +0.3 up.", "The electrons with a U may settle in several states, and this is the lowest that a search found in this cell. The orbitals with a U have less symmetry than the starting structure, and the atoms were free to follow. A run that starts from free atoms' orbitals, with high parallel spins, ends instead in a metal. That lies 21 meV per atom above the lowest state that a search of the orbitals finds, with both on a starting guess that a learned potential had relaxed and DFT hadn't."]}}